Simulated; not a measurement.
{"formula": "Ba3Rh2Hg2", "space_group": "C2/m", "property": "electric field gradients and quadrupole couplings", "method": {"name": "r²SCAN", "program": "dft", "known_error": "These runs use's own PAW data, which differ from the ground state's."}, "notes": ["The gradients are for atoms at rest. Vzz is the tensor's principal value of largest size. A coupling is the size of eQVzz/h, for the isotope's tabulated quadrupole moment Q (Stone, IAEA, INDC(NDS)-0833, 2021). A site's number counts its element's sites in the structure's order.", "Spin–orbit coupling is left out, which can move the gradients at and beside Hg. In our tests it moved some heavy elements' by next to nothing, and Bi's in Bi₂Se₃ by over half.", "We haven't compared a gradient at Hg with measurement, so the known error doesn't cover it."], "caution": "Some of these results are doubtful; see the notes after them.", "structure": {"cell": {"a": 12.292, "b": 4.45, "c": 9.056, "beta": 115.17}, "sites": [["Ba", "2a", 0, 0, 0], ["Ba", "4i", 0.1939, 0, 0.6702], ["Rh", "4i", 0.2974, 0, 0.0545], ["Hg", "4i", 0.4822, 0, 0.6834]], "relaxed_in": "r²SCAN", "starting_structure": "a calculated one from the Alexandria database"}, "values": {"sites": {"Ba1": {"Vzz_1e21_V_per_m2": -11.8, "asymmetry": 0.82, "isotope": "137Ba", "quadrupole_coupling_size_MHz": 67.2, "highest_NQR_line_MHz": 37.1}, "Ba2": {"Vzz_1e21_V_per_m2": -6.2, "asymmetry": 0.27, "isotope": "137Ba", "quadrupole_coupling_size_MHz": 35.4, "highest_NQR_line_MHz": 17.9}, "Rh": {"Vzz_1e21_V_per_m2": -6.28, "asymmetry": 0.22}, "Hg": {"Vzz_1e21_V_per_m2": -32.8, "asymmetry": 0.49, "Vzz_axis": "towards a neighbouring Rh", "isotope": "201Hg", "quadrupole_coupling_size_MHz": 307, "highest_NQR_line_MHz": 159}}}, "ground_state": {"method": "r²SCAN", "program": "dft", "energy_above_hull_meV_per_atom": 0, "magnetic_order": "none"}, "notes_on_the_results": {"notes": ["At Ba1, Ba2 and Rh, a coarser mesh of k-points may change the gradient by up to a quarter, or by 0.04 × 10²¹ V/m² where it is small.", "Where the asymmetry is near 1, Vzz's sign and axis say little."]}, "run_times": {"this_property": ["r²SCAN single point with electric field gradients (7 atoms, 1,728 k-points): 66 s on 16 vCPUs (Intel Xeon).", "r²SCAN single point with electric field gradients on a coarser k-mesh as a check (7 atoms, 864 k-points): 53 s on 4 vCPUs (Intel Xeon).", "Together these used 21 vCPU-minutes."]}}